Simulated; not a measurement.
{"formula": "Sr6La2Al5Ta3O24", "space_group": "R-3m", "property": "Bader charges", "method": {"name": "r²SCAN, with Bader's analysis of the density", "program": "our DFT code", "known_error": "In our tests on over 100 crystals, our DFT code's and VASP's mean charges of an element differed by 0.01 e in the median, and by about 0.3 e at most, in perchlorates, where our DFT code's match a calculation with all the electrons."}, "notes": ["Sites are numbered by element in the order of the structure's list, and are given only where an element's atoms differ by 0.05 e or more.", "A Bader charge is not an oxidation state: in a salt it's usually smaller, and in an alloy it also counts how the atoms share the space.", "Our own script averages the atoms' charges, and gives any maximum of the density on a bond between two like atoms of a non-metal or metalloid to those atoms.", "The values leave out spin–orbit coupling.", "The remaining notes are on the crystal's structure and ground state.", "In a wide-gap oxide of Ti, V, Nb, Ta, Mo or W, the gap in r²SCAN is typically 0 to 15% below the measured edge of absorption, by our tests."], "values": {"mean_charges_e": {"Sr": 1.62, "La": 2.15, "Al": 2.6, "Ta": 2.98, "O": -1.5}, "charges_of_unlike_sites_e": {"O1": -1.47, "O2": -1.59, "O3": -1.47, "O4": -1.47}, "mean_basin_volumes_Å3": {"Sr": 15.2, "La": 17.1, "Al": 3.1, "Ta": 8.6, "O": 12.4}}, "structure": {"cell": {"a": 5.466, "c": 53.711}, "sites": [["Sr", "6c", 0, 0, 0.06], ["Sr", "6c", 0, 0, 0.1877], ["Sr", "6c", 0, 0, 0.437], ["La", "6c", 0, 0, 0.3145], ["Al", "3a", 0, 0, 0], ["Al", "6c", 0, 0, 0.1246], ["Al", "6c", 0, 0, 0.3737], ["Ta", "3b", 0, 0, 0.5], ["Ta", "6c", 0, 0, 0.2504], ["O", "18h", 0.1636, 0.8364, 0.1453], ["O", "18h", 0.1645, 0.8355, 0.6467], ["O", "18h", 0.1637, 0.8363, 0.8959], ["O", "18h", 0.1647, 0.8353, 0.3944]], "relaxed_in": "r²SCAN", "starting_structure": "a calculated one from the Materials Project"}, "ground_state": {"method": "r²SCAN", "program": "our DFT code", "energy_above_hull_meV_per_atom": 9, "magnetic_order": "none"}, "run_times": {"this_property": ["Our DFT code, r²SCAN single point with Bader charges (40 atoms, 100 k-points): 15 s on 16 vCPUs (AMD EPYC)."]}}